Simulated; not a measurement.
{"series": "Capture at the levels of B_Si–Sc_Si in 4H-SiC", "what_changes": "the charge", "about": "These values are gathered from the members' own records, and the series may have further members that aren't given here. A pair of members is compared in the methods that have both. The methods disagree on it if two put it in opposite orders, each by more than any stated margin, and it's otherwise too close to tell if one is within that margin. Signs are counted likewise. A percentage is null where the mean size is within the margin. Agreement between methods doesn't show that they're right.", "quantities": [{"quantity": "the level above the valence band, in eV", "methods_and_checks": ["DFT, in supercells of 120 to 224 sites, with the screened hybrid HSE06, r²SCAN with 1/ε∞ of exact exchange (DD-r²SCAN), the middle-range hybrid HISS and plain r²SCAN. Each has its own band edges and its own curves, along the line between the two charges' minima. A small v is a vacancy. HSE06's levels passed their lab check, missing 55 measured ones, mostly in Si, Ge and GaN, by 0.13 eV on average (10% of the gap), while HISS's and r²SCAN's failed it. HSE06's differences within a host missed by 0.14 eV, nearly their own mean size, its only three in oxides were about 0.4 eV too shallow, and no gate oxide or silicon nitride was checked."], "members": [{"member": "(0/-1)", "note": "It lies on the quasi-cubic site of Si and the quasi-cubic site of Si. Its own record has further notes.", "HSE06": 0.85, "DD-r²SCAN": 0.79, "HISS": 0.99, "r²SCAN": 0.31}, {"member": "(-1/-2)", "note": "It lies on the hexagonal site of Si and the quasi-cubic site of Si. Its own record has further notes.", "HSE06": 1.46, "DD-r²SCAN": 1.64, "HISS": 1.75, "r²SCAN": 1.16}], "agreement": {"margin": 0.03, "all methods": {"on_each_member's_sign": {"disagree": 0}, "on_each_pair's_order": {"disagree": 0}}, "DD-r²SCAN against HSE06": {"on_each_member's_sign": {"disagree": 0}, "on_each_pair's_order": {"disagree": 0}, "mean_difference": 0.06, "mean_absolute_difference_as_percent_of_the_mean_size": 10.4, "mean_absolute_difference_in_changes_between_members_as_percent_of_their_mean_size": 39.3}, "HISS against HSE06": {"on_each_member's_sign": {"disagree": 0}, "on_each_pair's_order": {"disagree": 0}, "mean_difference": 0.215, "mean_absolute_difference_as_percent_of_the_mean_size": 18.6, "mean_absolute_difference_in_changes_between_members_as_percent_of_their_mean_size": 24.6}, "r²SCAN against HSE06": {"on_each_member's_sign": {"disagree": 0}, "on_each_pair's_order": {"disagree": 0}, "mean_difference": -0.42, "mean_absolute_difference_as_percent_of_the_mean_size": 36.4, "mean_absolute_difference_in_changes_between_members_as_percent_of_their_mean_size": 39.3}}}, {"quantity": "the mean of the two charges' relaxation energies, in eV", "methods_and_checks": ["DFT, in supercells of 120 to 224 sites, with the screened hybrid HSE06, r²SCAN with 1/ε∞ of exact exchange (DD-r²SCAN), the middle-range hybrid HISS and plain r²SCAN. Each has its own band edges and its own curves, along the line between the two charges' minima. A small v is a vacancy. These missed their lab check: 20 in HSE06, mostly in GaN, were too large by 0.17 eV on average (53% of their mean), as an offset and not a factor, though changes within a host were good to 28%."], "members": [{"member": "(0/-1)", "note": "It lies on the quasi-cubic site of Si and the quasi-cubic site of Si. Its own record has further notes.", "HSE06": 1.44, "DD-r²SCAN": 1.44, "HISS": 1.68, "r²SCAN": 1.16}, {"member": "(-1/-2)", "note": "It lies on the hexagonal site of Si and the quasi-cubic site of Si. Its own record has further notes.", "HSE06": 0.41, "DD-r²SCAN": 0.43, "HISS": 0.48, "r²SCAN": 0.36}], "agreement": {"margin": 0.03, "all methods": {"on_each_member's_sign": {"disagree": 0}, "on_each_pair's_order": {"disagree": 0}}, "DD-r²SCAN against HSE06": {"on_each_member's_sign": {"disagree": 0}, "on_each_pair's_order": {"disagree": 0}, "mean_difference": 0.01, "mean_absolute_difference_as_percent_of_the_mean_size": 1.1, "mean_absolute_difference_in_changes_between_members_as_percent_of_their_mean_size": 1.9}, "HISS against HSE06": {"on_each_member's_sign": {"disagree": 0}, "on_each_pair's_order": {"disagree": 0}, "mean_difference": 0.155, "mean_absolute_difference_as_percent_of_the_mean_size": 16.8, "mean_absolute_difference_in_changes_between_members_as_percent_of_their_mean_size": 16.5}, "r²SCAN against HSE06": {"on_each_member's_sign": {"disagree": 0}, "on_each_pair's_order": {"disagree": 0}, "mean_difference": -0.165, "mean_absolute_difference_as_percent_of_the_mean_size": 17.8, "mean_absolute_difference_in_changes_between_members_as_percent_of_their_mean_size": 22.3}}}, {"quantity": "the classical barrier to capturing an electron, in eV, where the level is in the gap and the curves give one under 2.5", "methods_and_checks": ["DFT, in supercells of 120 to 224 sites, with the screened hybrid HSE06, r²SCAN with 1/ε∞ of exact exchange (DD-r²SCAN), the middle-range hybrid HISS and plain r²SCAN. Each has its own band edges and its own curves, along the line between the two charges' minima. A small v is a vacancy. These missed their lab check: half of 16 in HSE06 were 0.12 to 2.3 eV where the measured activation energy is under 0.09, so a high one doesn't show that the real capture is slow."], "members": [{"member": "(0/-1)", "note": "It lies on the quasi-cubic site of Si and the quasi-cubic site of Si. Its own record has further notes. HSE06's and r²SCAN's rest on an extended curve. In DD-r²SCAN the carrier moves to other atoms on the way to the conduction band, and the curves follow it.", "HSE06": 0.0, "r²SCAN": 0.01}, {"member": "(-1/-2)", "note": "It lies on the hexagonal site of Si and the quasi-cubic site of Si. Its own record has further notes."}]}, {"quantity": "the classical barrier to capturing a hole, in eV, where the level is in the gap and the curves give one under 2.5", "methods_and_checks": ["DFT, in supercells of 120 to 224 sites, with the screened hybrid HSE06, r²SCAN with 1/ε∞ of exact exchange (DD-r²SCAN), the middle-range hybrid HISS and plain r²SCAN. Each has its own band edges and its own curves, along the line between the two charges' minima. A small v is a vacancy. These missed their lab check: half of 16 in HSE06 were 0.12 to 2.3 eV where the measured activation energy is under 0.09, so a high one doesn't show that the real capture is slow."], "members": [{"member": "(0/-1)", "note": "It lies on the quasi-cubic site of Si and the quasi-cubic site of Si. Its own record has further notes.", "HSE06": 0.0, "DD-r²SCAN": 0.0, "HISS": 0.01, "r²SCAN": 0.01}, {"member": "(-1/-2)", "note": "It lies on the hexagonal site of Si and the quasi-cubic site of Si. Its own record has further notes. HSE06's, DD-r²SCAN's and HISS's rest on an extended curve."}]}]}